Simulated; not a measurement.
{"formula": "Ni6Pt12Cu", "space_group": "R-3", "property": "relaxed structure and formation energy", "method": {"name": "r²SCAN", "program": "dft", "known_error": "On magnetic metals in our tests, it missed measured formation enthalpies by 0.08 eV per atom and volumes by 2% on average. Its competing phases and elements may have used any of our builds. Put on one zero, their energies agreed within 0.13 meV per atom in nine of ten, but about one magnetic run in fifty ended in another state."}, "notes": ["A learned potential took the relaxation's first steps, and DFT finished it. No distortion of lower symmetry was looked for, except any that an order of spins or orbitals brings, so the crystal may be unstable against one.", "The values with spin–orbit coupling rest on a further run, with no atom moved and the spins started along c. All the others leave it out.", "The hull is built from a list of measured and predicted phases of these elements, in the same method. Most of those were relaxed by a learned potential and then loosely by DFT, which in a few left the potential's cell as it was.", "In our tests the cohesive energies of 22 transition metals missed by 0.4 eV per atom on average, and a compound carries its elements' errors in proportion.", "The states at the Fermi level are averaged over about 0.1 eV.", "A label such as Pt1 counts that element's sites, in the structure's order.", "The formation energy is relative to ferromagnetic fcc Ni, fcc Pt and fcc Cu.", "Our list of phases has no other structure of this formula, so none was compared.", "r²SCAN can give a metal moments that are too large, or that the real one lacks, and can choose the wrong order."], "values": {"formation_energy_eV_per_atom": -0.087, "energy_above_hull_meV_per_atom": 44, "cohesive_energy_eV_per_atom": 5.35, "band_gap_eV": 0.0, "states_at_fermi_level_per_eV_per_atom": 1.04, "unenhanced_sommerfeld_coefficient_mJ_per_K2_per_mol_of_atoms": 2.44, "density_g_per_cm3": 17.38, "volume_Å3_per_atom": 13.86, "magnetic_order": "ferromagnetic", "kind_of_order_is_decided_in_this_method": true, "net_moment_μB_per_formula_unit": 8.76, "formation_energy_with_spin_orbit_eV_per_atom": -0.079, "band_gap_with_spin_orbit_eV": 0.0, "states_at_fermi_level_with_spin_orbit_per_eV_per_atom": 1.11, "dimensions_of_bonding": 3, "is_polar": false, "nearest_neighbours_Å": {"Ni–Pt": 2.62, "Pt–Cu": 2.72}, "neighbours": {"Ni": "9 Pt at 2.62 to 2.76 Å and 3 Ni at 2.69 Å [cuboctahedron]", "Pt1": "4 Ni at 2.62 to 2.76 Å, 7 Pt at 2.66 to 2.76 Å and 1 Cu at 2.73 Å [cuboctahedron]", "Pt2": "5 Ni at 2.64 to 2.71 Å, 6 Pt at 2.66 to 2.76 Å and 1 Cu at 2.72 Å [cuboctahedron]", "Cu": "12 Pt (6 at 2.72 and 6 at 2.73 Å) [cuboctahedron]"}, "shortest_distances_of_other_pairs_Å": {"Ni–Cu": 3.83}, "lowest_mixture_of_other_formulas": [{"formula": "NiPt2", "space_group": "I4/mmm", "share_of_atoms": 0.789, "formation_energy_eV_per_atom": -0.125, "structure_is_from": "Alexandria"}, {"formula": "PtCu", "space_group": "R-3m", "share_of_atoms": 0.105, "formation_energy_eV_per_atom": -0.184, "structure_is_from": "the Materials Project"}, {"formula": "NiPt", "space_group": "P4/mmm", "share_of_atoms": 0.105, "formation_energy_eV_per_atom": -0.132, "structure_is_from": "the Materials Project"}], "energy_above_that_mixture_meV_per_atom": 44}, "structure": {"cell": {"a": 11.723, "c": 6.638}, "sites": [["Ni", "18f", 0.0352, 0.2824, 0.3328], ["Pt", "18f", 0.0129, 0.141, 0.6656], ["Pt", "18f", 0.067, 0.5617, 0.6691], ["Cu", "3a", 0, 0, 0]], "relaxed_in": "r²SCAN", "before_relaxation": {"source": "a calculated one from the Alexandria database", "space_group": "R-3", "cell": {"a": 11.831, "c": 6.665}, "sites": [["Ni", "18f", 0.035, 0.2832, 0.3303], ["Pt", "18f", 0.014, 0.1412, 0.6652], ["Pt", "18f", 0.0672, 0.5606, 0.671], ["Cu", "3a", 0, 0, 0]]}}, "run_times": {"relaxation_and_ground_state": ["The learned potential PET-OMat, first guess at the structure, which DFT may not use (19 atoms): 9 s on 4 vCPUs (AMD EPYC).", "r²SCAN single point, 2 runs (19 atoms): 38 s (135 k-points, light settings) and 61 s (32 k-points, spin-polarised) on 4 vCPUs (Intel Xeon).", "r²SCAN single point, 16 runs (spin-polarised): from 17 s (19 atoms, 135 k-points, light settings) to 12 min (76 atoms, 64 k-points, light settings) on 16 vCPUs (Intel Xeon), summing to 44 min.", "r²SCAN relaxation, 3 runs (spin-polarised): from 78 s (19 atoms, 175 k-points, 5 steps) to 26 min (38 atoms, 80 k-points, 13 steps) on 16 vCPUs (Intel Xeon), summing to 36 min.", "r²SCAN single point with band energies (19 atoms, 432 k-points, bands at 154 k-points, spin-polarised): 2.4 min on 16 vCPUs (Intel Xeon).", "r²SCAN single point with density of states (19 atoms, 80 k-points, 640-point k-mesh for the density of states, spin-polarised): 18 s on 16 vCPUs (AMD EPYC).", "r²SCAN+SOC single point with density of states (19 atoms, 80 k-points, 640-point k-mesh for the density of states): 4.5 min on 16 vCPUs (Intel Xeon).", "Together these used 24 vCPU-hours."]}}